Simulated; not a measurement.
{"material": "AlAs₀.₁₂₅Sb₀.₈₇₅/Zn₀.₅₆₂₅Mg₀.₄₃₇₅Te on Zn₀.₅₆₂₅Mg₀.₄₃₇₅Te(110)", "family": "junctions between semiconductors of different families", "design": {"substrate": "Zn0.5625Mg0.4375Te", "face": "110", "first": "AlAs0.125Sb0.875", "second": "Zn0.5625Mg0.4375Te"}, "junction": "AlAs₀.₁₂₅Sb₀.₈₇₅/Zn₀.₅₆₂₅Mg₀.₄₃₇₅Te on Zn₀.₅₆₂₅Mg₀.₄₃₇₅Te(110)", "substrate": "Zn0.5625Mg0.4375Te", "face": "110", "method": "VASP. Each layer is strained to the substrate's lattice and relaxed in r²SCAN+rVV10. Its band edges are HSE06's, plus the shift that spin–orbit coupling gives the valence edge in r²SCAN. A superlattice of the two, relaxed in r²SCAN, lines them up. An alloy's conduction edge is the centre of its lowest unfolded valley. Its valence edge comes from the centre of its cell's three top levels, split again by the standard three-band formula, with its parents' calculated splitting under this strain and the cell's own strength of spin–orbit coupling.", "check_against_measurements": {"summary": "Against 14 measured junctions between families, the barrier for holes missed by 0.38 eV on average and by up to 0.75. Ten have germanium or its tin alloy as one side, six of them from one laboratory, and all ten steps came out too large in size. Only two join a III–V to a II–VI, and both came out about 0.2 eV too small. The other two, with silicon and copper chloride, came out 0.6 eV too small, and silicon-rich layers were left out of these rules after that was seen. Ten were measured on (001), where the offset depends on the interface's make-up, and all were calculated on (110). Barriers for electrons missed by 0.34 on average, their changes were no better than predicting none, and the gaps weren't scored.", "properties": {"barrier for holes": {"bar": "missed, with values 0.38 eV off on average against a bar of 0.34, though its error in a change is 0.17 where predicting no change has 0.49", "least_change_taken_as_resolved": "0.65 eV"}}, "failed": {"barrier for electrons": "an error in a change of 0.34 eV, against a bar of 0.17 and 0.33 for predicting no change"}}, "limits": "The atoms are at rest and the interfaces abrupt. Each layer is taken as coherent and uniform, whether or not it could be grown so. This method's gaps are mostly too small, by up to about 0.3 eV in cubic III–V compounds, 0.5 in cubic II–VI ones and 0.9 in ZnO, so it can close a narrow gap that is really open. Real interfaces between families mix and dope each other, which is left out. Against the centre of the top levels in cells of 256 atoms, in r²SCAN without spin–orbit coupling, an alloy's valence edge was mostly within 0.04 eV, but up to 0.12 too low in alloys of very unlike anions, whose highest, partly localised level lay up to 0.18 above it. The small cell also mixes the valleys, so the conduction edge can lie 0.3 eV above the cell's lowest level, and is then uncertain by about 0.1.", "definition": "A barrier is the step in energy that a carrier meets in passing from the first layer into the second, as the mean of the superlattice's two interfaces. For electrons it is the second layer's conduction edge less the first's, and for holes the first layer's valence edge less the second's.", "barriers_eV": {"HSE06": {"electrons": 0.142, "holes": 0.988}, "HSE06 with spin–orbit coupling": {"electrons": 0.142, "holes": 0.847}}, "alignment_as_calculated": "of type I, with both carriers in the first layer, though its smaller barrier is near enough to zero for the method's error to change the type", "first_layer": {"material": "AlAs0.125Sb0.875", "cell": "one special quasirandom structure of 32 atoms", "unstrained_a_by_Vegards_law_A": 6.102, "mean_strain_in_plane_percent": 2.38, "strain_along_growth_axis_percent": -1.28, "mean_tensile_stress_in_plane_GPa": 2.8, "mean_bond_lengths_A": {"Al–As": 2.545, "Al–Sb": 2.693}, "band_gap_eV": {"HSE06": 1.475, "HSE06 with spin–orbit coupling": 1.351}, "HSE06_valleys_above_conduction_edge_eV": {"L": [0.0, 0.01, 0.31, 0.29], "X": [0.09, 0.1, 0.05], "Δ": [0.07, 0.09, 0.09], "Γ": [0.18]}, "splitting_of_top_two_valence_bands_from_its_parents_under_this_strain_eV": 0.209, "small_cells_own_highest_level_above_the_valence_edge_eV": 0.005, "structure_before_relaxing": {"cell_A": [[8.835, 0.0, 0.0], [0.0, 12.494, 0.0], [0.0, 0.0, 8.509]], "symbols": ["Al", "As", "Al", "Sb", "Al", "Sb", "Al", "As", "Al", "Sb", "Al", "Sb", "Al", "Sb", "Al", "Sb", "Al", "Sb", "Al", "Sb", "Al", "Sb", "Al", "Sb", "Al", "Sb", "Al", "Sb", "Al", "Sb", "Al", "Sb"], "positions_A": [[0.0, 0.0, 1.064], [0.0, 1.562, 3.191], [2.209, 3.124, 3.191], [2.209, 4.685, 1.064], [0.0, 0.0, 5.318], [0.0, 1.562, 7.445], [2.209, 3.124, 7.445], [2.209, 4.685, 5.318], [0.0, 6.247, 1.064], [0.0, 7.809, 3.191], [2.209, 9.37, 3.191], [2.209, 10.932, 1.064], [0.0, 6.247, 5.318], [0.0, 7.809, 7.445], [2.209, 9.37, 7.445], [2.209, 10.932, 5.318], [4.417, 0.0, 1.064], [4.417, 1.562, 3.191], [6.626, 3.124, 3.191], [6.626, 4.685, 1.064], [4.417, 0.0, 5.318], [4.417, 1.562, 7.445], [6.626, 3.124, 7.445], [6.626, 4.685, 5.318], [4.417, 6.247, 1.064], [4.417, 7.809, 3.191], [6.626, 9.37, 3.191], [6.626, 10.932, 1.064], [4.417, 6.247, 5.318], [4.417, 7.809, 7.445], [6.626, 9.37, 7.445], [6.626, 10.932, 5.318]]}, "structure_after_relaxing": {"cell_A": [[8.835, 0.0, 0.0], [0.0, 12.494, 0.0], [0.0, 0.0, 8.519]], "symbols": ["Al", "As", "Al", "Sb", "Al", "Sb", "Al", "As", "Al", "Sb", "Al", "Sb", "Al", "Sb", "Al", "Sb", "Al", "Sb", "Al", "Sb", "Al", "Sb", "Al", "Sb", "Al", "Sb", "Al", "Sb", "Al", "Sb", "Al", "Sb"], "positions_A": [[0.018, 0.104, 1.174], [0.023, 1.606, 3.216], [2.112, 3.112, 3.289], [2.191, 4.67, 1.079], [0.002, 0.083, 5.222], [0.019, 1.605, 7.441], [2.2, 3.198, 7.347], [2.187, 4.661, 5.299], [0.003, 6.228, 1.064], [0.017, 7.794, 3.217], [2.207, 9.355, 3.196], [2.188, 10.98, 1.083], [0.105, 6.137, 5.322], [0.017, 7.794, 7.43], [2.192, 9.378, 7.455], [2.187, 10.979, 5.309], [4.403, 0.01, 1.071], [4.404, 1.611, 3.211], [6.736, 3.021, 3.205], [6.643, 4.669, 1.089], [4.418, -0.014, 5.319], [4.394, 1.607, 7.437], [6.628, 3.106, 7.45], [6.641, 4.677, 5.305], [4.413, 6.204, 1.081], [4.398, 7.794, 3.216], [6.626, 9.332, 3.212], [6.647, 10.975, 1.083], [4.307, 6.117, 5.306], [4.398, 7.792, 7.432], [6.642, 9.355, 7.437], [6.649, 10.979, 5.308]]}}, "second_layer": {"material": "Zn0.5625Mg0.4375Te", "cell": "one special quasirandom structure of 32 atoms", "unstrained_a_by_Vegards_law_A": 6.247, "mean_strain_in_plane_percent": 0.0, "strain_along_growth_axis_percent": -0.11, "mean_tensile_stress_in_plane_GPa": -0.1, "mean_bond_lengths_A": {"Mg–Te": 2.772, "Zn–Te": 2.654}, "band_gap_eV": {"HSE06": 2.606, "HSE06 with spin–orbit coupling": 2.34}, "HSE06_valleys_above_conduction_edge_eV": {"Γ": [0.0], "L": [0.57, 0.58, 0.57, 0.56], "X": [0.62, 0.62, 0.58], "Δ": [0.7, 0.7, 0.67]}, "splitting_of_top_two_valence_bands_from_its_parents_under_this_strain_eV": 0.0, "small_cells_own_highest_level_above_the_valence_edge_eV": 0.002, "structure_before_relaxing": {"cell_A": [[8.835, 0.0, 0.0], [0.0, 12.494, 0.0], [0.0, 0.0, 8.835]], "symbols": ["Zn", "Te", "Zn", "Te", "Zn", "Te", "Mg", "Te", "Zn", "Te", "Zn", "Te", "Zn", "Te", "Zn", "Te", "Zn", "Te", "Mg", "Te", "Mg", "Te", "Mg", "Te", "Mg", "Te", "Zn", "Te", "Mg", "Te", "Mg", "Te"], "positions_A": [[0.0, 0.0, 1.104], [0.0, 1.562, 3.313], [2.209, 3.124, 3.313], [2.209, 4.685, 1.104], [0.0, 0.0, 5.522], [0.0, 1.562, 7.73], [2.209, 3.124, 7.73], [2.209, 4.685, 5.522], [0.0, 6.247, 1.104], [0.0, 7.809, 3.313], [2.209, 9.37, 3.313], [2.209, 10.932, 1.104], [0.0, 6.247, 5.522], [0.0, 7.809, 7.73], [2.209, 9.37, 7.73], [2.209, 10.932, 5.522], [4.417, 0.0, 1.104], [4.417, 1.562, 3.313], [6.626, 3.124, 3.313], [6.626, 4.685, 1.104], [4.417, 0.0, 5.522], [4.417, 1.562, 7.73], [6.626, 3.124, 7.73], [6.626, 4.685, 5.522], [4.417, 6.247, 1.104], [4.417, 7.809, 3.313], [6.626, 9.37, 3.313], [6.626, 10.932, 1.104], [4.417, 6.247, 5.522], [4.417, 7.809, 7.73], [6.626, 9.37, 7.73], [6.626, 10.932, 5.522]]}, "structure_after_relaxing": {"cell_A": [[8.835, 0.0, 0.0], [0.0, 12.494, 0.0], [0.0, 0.0, 8.825]], "symbols": ["Zn", "Te", "Zn", "Te", "Zn", "Te", "Mg", "Te", "Zn", "Te", "Zn", "Te", "Zn", "Te", "Zn", "Te", "Zn", "Te", "Mg", "Te", "Mg", "Te", "Mg", "Te", "Mg", "Te", "Zn", "Te", "Mg", "Te", "Mg", "Te"], "positions_A": [[0.017, -0.058, 1.126], [0.074, 1.467, 3.3], [2.156, 3.092, 3.292], [2.138, 4.677, 1.178], [0.027, -0.051, 5.476], [0.002, 1.377, 7.716], [2.179, 3.076, 7.729], [2.144, 4.659, 5.43], [0.052, 6.289, 1.125], [0.006, 7.832, 3.293], [2.155, 9.399, 3.297], [2.186, 10.909, 1.105], [0.046, 6.283, 5.475], [0.079, 7.742, 7.722], [2.145, 9.394, 7.734], [2.121, 10.849, 5.516], [4.374, -0.046, 1.156], [4.335, 1.579, 3.251], [6.67, 3.114, 3.284], [6.709, 4.798, 1.103], [4.39, -0.048, 5.505], [4.435, 1.481, 7.813], [6.68, 3.113, 7.745], [6.705, 4.763, 5.513], [4.388, 6.311, 1.152], [4.418, 8.007, 3.318], [6.681, 9.402, 3.287], [6.623, 10.992, 1.18], [4.393, 6.302, 5.486], [4.32, 7.904, 7.728], [6.656, 9.38, 7.73], [6.709, 10.927, 5.433]]}}, "superlattice_before_relaxing": {"cell_A": [[8.835, 0.0, 0.0], [0.0, 12.494, 0.0], [0.0, 0.0, 34.688]], "symbols": ["Al", "As", "Al", "Sb", "Al", "Sb", "Al", "As", "Al", "Sb", "Al", "Sb", "Al", "Sb", "Al", "Sb", "Al", "Sb", "Al", "Sb", "Al", "Sb", "Al", "Sb", "Al", "Sb", "Al", "Sb", "Al", "Sb", "Al", "Sb", "Al", "As", "Al", "Sb", "Al", "Sb", "Al", "As", "Al", "Sb", "Al", "Sb", "Al", "Sb", "Al", "Sb", "Al", "Sb", "Al", "Sb", "Al", "Sb", "Al", "Sb", "Al", "Sb", "Al", "Sb", "Al", "Sb", "Al", "Sb", "Zn", "Te", "Zn", "Te", "Zn", "Te", "Mg", "Te", "Zn", "Te", "Zn", "Te", "Zn", "Te", "Zn", "Te", "Zn", "Te", "Mg", "Te", "Mg", "Te", "Mg", "Te", "Mg", "Te", "Zn", "Te", "Mg", "Te", "Mg", "Te", "Zn", "Te", "Zn", "Te", "Zn", "Te", "Mg", "Te", "Zn", "Te", "Zn", "Te", "Zn", "Te", "Zn", "Te", "Zn", "Te", "Mg", "Te", "Mg", "Te", "Mg", "Te", "Mg", "Te", "Zn", "Te", "Mg", "Te", "Mg", "Te"], "positions_A": [[0.018, 0.104, 1.174], [0.023, 1.606, 3.216], [2.112, 3.112, 3.289], [2.191, 4.67, 1.079], [0.002, 0.083, 5.222], [0.019, 1.605, 7.441], [2.2, 3.198, 7.347], [2.187, 4.661, 5.299], [0.003, 6.228, 1.064], [0.017, 7.794, 3.217], [2.207, 9.355, 3.196], [2.188, 10.98, 1.083], [0.105, 6.137, 5.322], [0.017, 7.794, 7.43], [2.192, 9.378, 7.455], [2.187, 10.979, 5.309], [4.403, 0.01, 1.071], [4.404, 1.611, 3.211], [6.736, 3.021, 3.205], [6.643, 4.669, 1.089], [4.418, 12.48, 5.319], [4.394, 1.607, 7.437], [6.628, 3.106, 7.45], [6.641, 4.677, 5.305], [4.413, 6.204, 1.081], [4.398, 7.794, 3.216], [6.626, 9.332, 3.212], [6.647, 10.975, 1.083], [4.307, 6.117, 5.306], [4.398, 7.792, 7.432], [6.642, 9.355, 7.437], [6.649, 10.979, 5.308], [0.018, 0.104, 9.693], [0.023, 1.606, 11.735], [2.112, 3.112, 11.808], [2.191, 4.67, 9.598], [0.002, 0.083, 13.741], [0.019, 1.605, 15.96], [2.2, 3.198, 15.866], [2.187, 4.661, 13.818], [0.003, 6.228, 9.583], [0.017, 7.794, 11.736], [2.207, 9.355, 11.715], [2.188, 10.98, 9.602], [0.105, 6.137, 13.841], [0.017, 7.794, 15.949], [2.192, 9.378, 15.974], [2.187, 10.979, 13.828], [4.403, 0.01, 9.59], [4.404, 1.611, 11.731], [6.736, 3.021, 11.724], [6.643, 4.669, 9.608], [4.418, 12.48, 13.838], [4.394, 1.607, 15.957], [6.628, 3.106, 15.969], [6.641, 4.677, 13.824], [4.413, 6.204, 9.6], [4.398, 7.794, 11.735], [6.626, 9.332, 11.731], [6.647, 10.975, 9.602], [4.307, 6.117, 13.825], [4.398, 7.792, 15.952], [6.642, 9.355, 15.957], [6.649, 10.979, 13.827], [0.017, 12.436, 18.164], [0.074, 1.467, 20.338], [2.156, 3.092, 20.33], [2.138, 4.677, 18.216], [0.027, 12.443, 22.514], [0.002, 1.377, 24.754], [2.179, 3.076, 24.767], [2.144, 4.659, 22.468], [0.052, 6.289, 18.164], [0.006, 7.832, 20.331], [2.155, 9.399, 20.335], [2.186, 10.909, 18.144], [0.046, 6.283, 22.513], [0.079, 7.742, 24.76], [2.145, 9.394, 24.773], [2.121, 10.849, 22.554], [4.374, 12.448, 18.195], [4.335, 1.579, 20.289], [6.67, 3.114, 20.322], [6.709, 4.798, 18.141], [4.39, 12.446, 22.543], [4.435, 1.481, 24.851], [6.68, 3.113, 24.783], [6.705, 4.763, 22.551], [4.388, 6.311, 18.19], [4.418, 8.007, 20.356], [6.681, 9.402, 20.325], [6.623, 10.992, 18.218], [4.393, 6.302, 22.524], [4.32, 7.904, 24.766], [6.656, 9.38, 24.768], [6.709, 10.927, 22.471], [0.017, 12.436, 26.989], [0.074, 1.467, 29.163], [2.156, 3.092, 29.155], [2.138, 4.677, 27.041], [0.027, 12.443, 31.339], [0.002, 1.377, 33.579], [2.179, 3.076, 33.592], [2.144, 4.659, 31.293], [0.052, 6.289, 26.988], [0.006, 7.832, 29.156], [2.155, 9.399, 29.16], [2.186, 10.909, 26.968], [0.046, 6.283, 31.338], [0.079, 7.742, 33.585], [2.145, 9.394, 33.598], [2.121, 10.849, 31.379], [4.374, 12.448, 27.019], [4.335, 1.579, 29.114], [6.67, 3.114, 29.147], [6.709, 4.798, 26.966], [4.39, 12.446, 31.368], [4.435, 1.481, 33.676], [6.68, 3.113, 33.608], [6.705, 4.763, 31.376], [4.388, 6.311, 27.015], [4.418, 8.007, 29.181], [6.681, 9.402, 29.15], [6.623, 10.992, 27.043], [4.393, 6.302, 31.349], [4.32, 7.904, 33.591], [6.656, 9.38, 33.593], [6.709, 10.927, 31.296]]}, "superlattice_after_relaxing": {"cell_A": [[8.835, 0.0, 0.0], [0.0, 12.494, 0.0], [0.0, 0.0, 34.688]], "symbols": ["Al", "As", "Al", "Sb", "Al", "Sb", "Al", "As", "Al", "Sb", "Al", "Sb", "Al", "Sb", "Al", "Sb", "Al", "Sb", "Al", "Sb", "Al", "Sb", "Al", "Sb", "Al", "Sb", "Al", "Sb", "Al", "Sb", "Al", "Sb", "Al", "As", "Al", "Sb", "Al", "Sb", "Al", "As", "Al", "Sb", "Al", "Sb", "Al", "Sb", "Al", "Sb", "Al", "Sb", "Al", "Sb", "Al", "Sb", "Al", "Sb", "Al", "Sb", "Al", "Sb", "Al", "Sb", "Al", "Sb", "Zn", "Te", "Zn", "Te", "Zn", "Te", "Mg", "Te", "Zn", "Te", "Zn", "Te", "Zn", "Te", "Zn", "Te", "Zn", "Te", "Mg", "Te", "Mg", "Te", "Mg", "Te", "Mg", "Te", "Zn", "Te", "Mg", "Te", "Mg", "Te", "Zn", "Te", "Zn", "Te", "Zn", "Te", "Mg", "Te", "Zn", "Te", "Zn", "Te", "Zn", "Te", "Zn", "Te", "Zn", "Te", "Mg", "Te", "Mg", "Te", "Mg", "Te", "Mg", "Te", "Zn", "Te", "Mg", "Te", "Mg", "Te"], "positions_A": [[0.013, 0.101, 1.289], [0.026, 1.704, 3.238], [2.108, 3.213, 3.35], [2.185, 4.723, 1.151], [-0.002, 0.166, 5.241], [0.017, 1.684, 7.459], [2.198, 3.276, 7.394], [2.185, 4.745, 5.359], [0.011, 6.253, 1.117], [0.014, 7.889, 3.216], [2.208, 9.439, 3.211], [2.179, 11.011, 1.064], [0.101, 6.217, 5.329], [0.015, 7.875, 7.444], [2.19, 9.461, 7.474], [2.187, 11.065, 5.325], [4.408, 0.003, 1.162], [4.395, 1.708, 3.217], [6.734, 3.125, 3.213], [6.646, 4.748, 1.09], [4.418, 12.569, 5.329], [4.392, 1.684, 7.459], [6.626, 3.185, 7.479], [6.638, 4.751, 5.334], [4.403, 6.22, 1.182], [4.4, 7.885, 3.248], [6.625, 9.424, 3.261], [6.658, 11.051, 1.147], [4.305, 6.196, 5.331], [4.397, 7.876, 7.447], [6.641, 9.436, 7.477], [6.646, 11.062, 5.357], [0.015, 0.176, 9.701], [0.019, 1.692, 11.727], [2.11, 3.189, 11.832], [2.189, 4.754, 9.634], [-0.003, 0.173, 13.723], [0.018, 1.621, 15.962], [2.189, 3.201, 15.843], [2.185, 4.733, 13.853], [0.002, 6.312, 9.606], [0.015, 7.866, 11.772], [2.207, 9.429, 11.754], [2.185, 11.052, 9.633], [0.104, 6.214, 13.889], [0.024, 7.839, 16.02], [2.197, 9.402, 15.945], [2.179, 11.076, 13.86], [4.401, 0.084, 9.612], [4.403, 1.688, 11.751], [6.733, 3.105, 11.748], [6.641, 4.753, 9.633], [4.418, 12.569, 13.868], [4.391, 1.648, 16.019], [6.636, 3.115, 15.957], [6.638, 4.749, 13.862], [4.411, 6.286, 9.606], [4.396, 7.862, 11.74], [6.622, 9.404, 11.771], [6.645, 11.048, 9.642], [4.303, 6.2, 13.836], [4.391, 7.88, 15.923], [6.635, 9.363, 15.917], [6.653, 11.067, 13.858], [0.02, 12.478, 18.018], [0.067, 1.354, 20.326], [2.15, 2.974, 20.262], [2.124, 4.604, 18.139], [0.042, 12.346, 22.515], [0.002, 1.307, 24.739], [2.168, 3.019, 24.706], [2.142, 4.58, 22.394], [0.025, 6.284, 18.108], [0.003, 7.746, 20.338], [2.162, 9.309, 20.324], [2.204, 10.901, 18.172], [0.047, 6.212, 22.516], [0.084, 7.667, 24.755], [2.161, 9.308, 24.77], [2.137, 10.756, 22.548], [4.386, 12.506, 18.06], [4.341, 1.488, 20.285], [6.668, 2.995, 20.337], [6.71, 4.668, 18.13], [4.394, 12.362, 22.52], [4.42, 1.417, 24.808], [6.672, 3.026, 24.738], [6.704, 4.688, 22.523], [4.401, 6.241, 18.137], [4.426, 7.911, 20.335], [6.682, 9.329, 20.265], [6.624, 10.923, 18.122], [4.39, 6.217, 22.512], [4.338, 7.814, 24.76], [6.668, 9.307, 24.732], [6.71, 10.846, 22.426], [0.019, 12.374, 26.981], [0.075, 1.384, 29.182], [2.154, 3.021, 29.112], [2.136, 4.597, 26.994], [0.047, 12.332, 31.362], [0.003, 1.362, 33.58], [2.181, 3.09, 33.599], [2.147, 4.593, 31.25], [0.043, 6.205, 26.972], [0.009, 7.764, 29.123], [2.167, 9.326, 29.121], [2.193, 10.846, 26.944], [0.046, 6.21, 31.298], [0.083, 7.696, 33.533], [2.153, 9.402, 33.682], [2.142, 10.738, 31.361], [4.379, 12.386, 26.972], [4.334, 1.504, 29.08], [6.666, 3.026, 29.124], [6.707, 4.697, 26.935], [4.393, 12.344, 31.301], [4.423, 1.439, 33.58], [6.662, 3.097, 33.573], [6.699, 4.703, 31.321], [4.392, 6.217, 27.005], [4.423, 7.915, 29.183], [6.679, 9.332, 29.11], [6.625, 10.922, 27.002], [4.388, 6.231, 31.375], [4.328, 7.788, 33.684], [6.663, 9.355, 33.63], [6.71, 10.832, 31.277]]}, "run_times": ["r²SCAN+rVV10 relaxation of a strained layer in VASP, 2 runs (32 atoms): 2,171 to 6,120 s each on 16 vCPUs (Intel Xeon).", "r²SCAN and HSE06 levels of a strained layer in VASP, 2 runs (32 atoms): 579 to 1,156 s each on 16 vCPUs (AMD EPYC).", "r²SCAN levels of a strained layer, without and with spin–orbit coupling, in VASP, 2 runs (32 atoms): 397 to 1,229 s each on 16 vCPUs (AMD EPYC, Intel Xeon).", "r²SCAN relaxation of the superlattice in VASP (128 atoms): 2,959 s on 60 vCPUs (Intel Xeon)."]}